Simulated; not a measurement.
{"material": "amorphous SiO₂/largely crystalline HfO₂ with an oxide layer of 50% Nd and 50% W", "family": "dipole layers between amorphous silica and largely crystalline hafnia", "design": {"dopant": "W", "codopant": "Nd", "share": 50}, "added_cations_1e14_per_cm2": {"Nd": 3.63, "W": 3.63}, "method": "Learned potentials made this structure. NEP89 quenched the two films, and PET-MAD relaxed them, and then, with every mass set to 25 u, melted the middle of the stack at 5000 K, held it at 3200 K for 4.5 ps, cooled it to 1400 K in 9 ps and then to 100 K, and relaxed it. r²SCAN in our DFT code at 500 eV (PAW, Γ point, dipole correction) then relaxed it for up to 12 steps, towards 0.12 eV/Å. Atoms tagged 0 stayed where the potentials put them, and those tagged 2 moved as one body. The undoped stacks' and crystalline oxides' values were calculated beforehand in our DFT code, with the same PAW files. A threshold shift is the vacuum step of a blank, which is the same stack with a layer of HfO₂, less this stack's. The learned potential is poor for open 4f shells, so it melted La in place of Nd, and only the DFT relaxation tells the two apart. There Nd is trivalent, with its 4f electrons held in the core, so their levels are left out of the gap.", "check_against_measurements": "This method missed its check: for six elements, differences between mean shifts were 0.32 V off, where 0.25 was allowed and predicting no change gives 0.44. That supports a large change's direction, and not its size. The other quantities are unchecked. No measured shift was compared for Nd. No measured shift was compared for W.", "limits": "There is no silicon channel, gate metal or fixed charge, and the layer was put at the interface by hand. The potentials have no explicit long-range electrostatics. PET-MAD's energies favour large dipoles more than r²SCAN's do, so it probably exaggerates differences between layers. The slab's free faces can set its gap. The melt's height is fixed by an assumed volume for each oxide, which the added thickness mostly repeats.", "note": "This is one small glass. Its step scatters from glass to glass by 0.6 to 1.2 V, depending on the layer, so only the mean of many is a prediction. A state's shares are as our DFT code divides it among the atoms, and another division would give other shares.", "caution": "Some of these results are doubtful; see the notes after them.", "zero_of_the_shifts": "The blank only adds HfO₂ to HfO₂, which should shift nothing, yet its vacuum step lies 0.26 ± 0.05 V from that of the stack with no layer, for an unknown cause. So the zero of these shifts is unsure by about that much, and those from the blank were mostly more negative than the measured ones.", "threshold_shift_of_all_cells_V": {"mean": -0.322, "standard_error": 0.081, "cells": 128, "mean_from_the_stack_with_no_layer": -0.058}, "r2SCAN": {"vacuum_step_hafnia_less_silica_eV": -0.328, "slab_gap_eV": 2.721, "highest_filled_state_shares": {"O": 0.94, "Si": 0.0, "Hf": 0.06, "W": 0.0, "Nd": 0.0}, "lowest_empty_state_shares": {"O": 0.39, "Si": 0.01, "Hf": 0.03, "W": 0.55, "Nd": 0.03}, "threshold_shift_V": -1.368, "largest_force_left_eV_per_angstrom": 0.102, "dopants": {"Nd": {"effective_coordination_number": 5.52, "oxygen_bond_angstrom": 2.396, "share_of_its_oxygens_on_Si": 0.12, "share_of_its_oxygens_on_Hf": 0.5}, "W": {"effective_coordination_number": 4.43, "oxygen_bond_angstrom": 1.83, "share_of_its_oxygens_on_Si": 0.21, "share_of_its_oxygens_on_Hf": 0.26}}, "Si_O_Si_bridges": 46, "oxygens_on_one_Si": 4, "O_O_bonds": 0}, "structure_from_the_learned_potentials": {"cell_angstrom": [10.5, 10.5, 30.0], "elements": "O O O O O Si Si O O O O O O O Si O O Si O O O Si Si Si Si O O Si O O O Si O Si O O O O O O O Si O O O Si O Si O O Si Si O O Si O Si O O Si Si O O O Si O Si O O Si O Si O O O O Hf Hf O Hf Hf O O O O O O O O Hf O O Hf Hf O Hf O Hf Hf O O O Hf O Hf Hf O Hf O Hf O O O O Hf O Hf Hf O Hf O Hf O Hf O O O O O O O O O O O O O O O Hf Hf Hf O O O O O O O W O O W O O Nd O W O O O O O Nd O Nd Nd W O O", "tags": "00010000110000011110000101110100111110010010011010111110110100111001111021121221221111122221212221111121122211212212122211121112221211222121211211111111111111111111111111", "positions_angstrom": [[8.595, 2.858, 5.193], [7.49, 2.323, 7.504], [4.572, 2.184, 7.788], [4.291, 6.132, 12.214], [8.938, 7.068, 8.445], [7.246, 3.088, 6.095], [4.482, 1.883, 6.199], [7.182, 4.684, 6.377], [7.805, 2.952, 11.466], [4.972, 10.392, 9.355], [0.291, 10.341, 7.858], [3.583, 8.041, 5.742], [9.866, 8.601, 6.152], [5.073, 6.066, 6.306], [10.054, 2.414, 5.796], [2.692, 10.326, 15.19], [6.146, 10.495, 14.847], [4.612, 1.513, 9.241], [2.999, 1.197, 9.492], [5.875, 2.416, 5.515], [7.478, 7.368, 6.343], [3.532, 6.531, 6.346], [8.811, 2.454, 8.426], [4.563, 7.581, 12.961], [6.568, 6.095, 6.88], [8.774, 3.816, 9.243], [0.817, 9.501, 12.471], [3.006, 2.205, 13.483], [2.935, 6.519, 7.866], [3.299, 4.838, 10.065], [10.207, 0.818, 5.458], [3.209, 9.513, 6.329], [9.964, 4.569, 11.452], [10.095, 8.785, 11.652], [8.622, 9.029, 12.416], [7.844, 9.191, 17.404], [8.989, 1.152, 9.361], [2.65, 5.409, 5.532], [6.499, 6.269, 8.501], [3.234, 3.513, 12.48], [4.184, 0.282, 5.954], [2.167, 3.931, 6.073], [0.97, 5.771, 9.557], [8.343, 9.506, 7.97], [10.048, 2.59, 7.406], [7.667, 6.8, 9.496], [5.916, 2.048, 12.907], [9.527, 10.202, 8.868], [7.791, 5.674, 10.666], [0.786, 3.398, 5.37], [3.21, 4.978, 11.713], [2.432, 9.769, 12.204], [9.991, 9.427, 10.186], [2.658, 9.384, 10.616], [0.483, 5.791, 11.118], [2.064, 4.099, 7.707], [3.343, 10.078, 9.336], [3.333, 8.632, 12.926], [1.741, 9.798, 5.734], [8.537, 4.227, 10.774], [8.673, 8.107, 7.176], [3.147, 9.31, 7.932], [10.286, 7.201, 11.492], [5.894, 8.387, 12.401], [7.129, 9.092, 11.602], [3.262, 2.797, 5.668], [2.335, 5.307, 8.778], [7.325, 8.203, 10.261], [5.582, 2.257, 10.294], [6.616, 1.824, 11.482], [6.977, 0.213, 11.401], [0.245, 10.005, 6.268], [3.963, 2.711, 24.74], [5.086, 1.111, 19.153], [2.013, 4.934, 16.149], [1.522, 2.71, 24.8], [8.935, 1.016, 20.602], [2.671, 4.46, 24.375], [9.171, 7.96, 22.786], [1.045, 9.679, 19.342], [0.082, 6.209, 23.276], [9.212, 9.715, 24.736], [2.678, 6.271, 20.927], [1.857, 4.544, 19.264], [5.159, 9.804, 17.159], [5.234, 8.005, 19.066], [10.335, 0.59, 15.766], [9.211, 2.714, 24.739], [6.77, 2.712, 24.793], [2.67, 0.96, 24.374], [6.451, 0.962, 22.975], [0.125, 6.163, 17.695], [7.917, 4.462, 24.367], [3.509, 4.362, 20.674], [1.521, 9.708, 24.799], [0.084, 2.712, 23.27], [9.174, 0.968, 22.782], [0.788, 2.733, 19.263], [3.907, 0.945, 20.747], [7.611, 1.228, 18.77], [4.996, 2.799, 21.166], [6.418, 4.828, 14.763], [2.67, 7.959, 24.376], [2.069, 2.143, 17.332], [1.121, 6.368, 19.602], [5.332, 6.212, 23.266], [6.447, 4.462, 22.976], [7.918, 7.961, 24.368], [5.2, 6.146, 20.903], [6.439, 2.692, 19.594], [3.923, 0.962, 22.788], [7.306, 7.58, 14.723], [6.771, 6.212, 24.792], [3.964, 9.714, 24.746], [8.932, 8.091, 20.785], [3.922, 7.966, 22.789], [3.901, 7.999, 20.597], [7.92, 0.962, 24.366], [1.199, 0.961, 22.984], [0.086, 9.71, 23.269], [10.338, 6.463, 21.087], [8.868, 7.514, 17.644], [4.189, 2.331, 14.632], [5.333, 2.712, 23.267], [5.007, 6.201, 16.982], [9.947, 5.195, 15.029], [9.978, 3.421, 18.006], [1.197, 4.462, 22.989], [1.523, 6.209, 24.807], [3.966, 6.212, 24.743], [2.367, 7.887, 18.991], [6.771, 9.713, 24.794], [5.07, 9.686, 21.14], [10.389, 2.55, 21.025], [9.168, 4.468, 22.784], [3.919, 4.466, 22.786], [9.212, 6.211, 24.747], [7.65, 2.44, 21.048], [1.199, 7.956, 22.987], [6.353, 9.978, 18.694], [5.332, 9.713, 23.27], [6.044, 6.02, 18.984], [7.817, 6.983, 19.473], [6.448, 7.963, 22.977], [9.754, 7.867, 15.922], [1.708, 7.386, 15.196], [4.741, 7.217, 14.558], [7.167, 4.313, 18.683], [7.909, 1.977, 14.79], [1.56, 0.888, 16.034], [2.623, 9.88, 20.522], [2.607, 2.445, 20.363], [6.252, 6.39, 15.496], [7.522, 6.146, 16.927], [1.733, 2.183, 14.529], [8.511, 9.669, 15.114], [10.472, 0.837, 19.096], [0.682, 6.12, 15.894], [1.765, 5.616, 12.076], [5.958, 2.543, 16.438], [10.324, 9.686, 21.144], [4.649, 4.33, 19.011], [7.8, 9.697, 20.394], [3.51, 8.507, 16.687], [2.893, 0.802, 12.586], [8.396, 3.675, 16.632], [3.81, 3.704, 16.829], [6.128, 1.735, 14.776], [10.182, 8.177, 19.106], [1.725, 10.067, 17.473]]}, "structure_after_r2SCAN": {"cell_angstrom": [10.5, 10.5, 30.0], "elements": "O O O O O Si Si O O O O O O O Si O O Si O O O Si Si Si Si O O Si O O O Si O Si O O O O O O O Si O O O Si O Si O O Si Si O O Si O Si O O Si Si O O O Si O Si O O Si O Si O O O O Hf Hf O Hf Hf O O O O O O O O Hf O O Hf Hf O Hf O Hf Hf O O O Hf O Hf Hf O Hf O Hf O O O O Hf O Hf Hf O Hf O Hf O Hf O O O O O O O O O O O O O O O Hf Hf Hf O O O O O O O W O O W O O Nd O W O O O O O Nd O Nd Nd W O O", "tags": "00010000110000011110000101110100111110010010011010111110110100111001111021121221221111122221212221111121122211212212122211121112221211222121211211111111111111111111111111", "positions_angstrom": [[8.595, 2.858, 5.193], [7.49, 2.323, 7.504], [4.572, 2.184, 7.788], [4.368, 6.069, 12.081], [8.938, 7.068, 8.445], [7.246, 3.088, 6.095], [4.482, 1.883, 6.199], [7.182, 4.684, 6.377], [7.859, 2.933, 11.448], [4.988, 10.376, 9.333], [0.291, 10.341, 7.858], [3.583, 8.041, 5.742], [9.866, 8.601, 6.152], [5.073, 6.066, 6.306], [10.054, 2.414, 5.796], [2.785, 10.064, 14.881], [6.319, 10.451, 14.688], [4.644, 1.498, 9.23], [3.035, 1.198, 9.498], [5.875, 2.416, 5.515], [7.478, 7.368, 6.343], [3.532, 6.531, 6.346], [8.811, 2.454, 8.426], [4.597, 7.516, 12.837], [6.568, 6.095, 6.88], [8.786, 3.82, 9.233], [0.856, 9.506, 12.432], [3.085, 2.11, 13.362], [2.935, 6.519, 7.866], [3.31, 4.788, 10.011], [10.207, 0.818, 5.458], [3.209, 9.513, 6.329], [10.001, 4.563, 11.437], [10.132, 8.778, 11.639], [8.649, 9.004, 12.396], [7.914, 8.873, 17.149], [8.986, 1.151, 9.353], [2.65, 5.409, 5.532], [6.499, 6.269, 8.501], [3.286, 3.452, 12.402], [4.184, 0.282, 5.954], [2.167, 3.931, 6.073], [0.984, 5.778, 9.556], [8.343, 9.506, 7.97], [10.048, 2.59, 7.406], [7.678, 6.785, 9.492], [5.904, 2.005, 12.8], [9.527, 10.202, 8.868], [7.819, 5.668, 10.662], [0.786, 3.398, 5.37], [3.257, 4.921, 11.656], [2.473, 9.716, 12.144], [9.99, 9.418, 10.175], [2.632, 9.342, 10.544], [0.526, 5.781, 11.126], [2.064, 4.099, 7.707], [3.354, 10.078, 9.328], [3.348, 8.517, 12.772], [1.741, 9.798, 5.734], [8.573, 4.224, 10.772], [8.673, 8.107, 7.176], [3.147, 9.31, 7.932], [10.343, 7.197, 11.497], [5.908, 8.374, 12.323], [7.161, 9.08, 11.565], [3.262, 2.797, 5.668], [2.335, 5.307, 8.778], [7.354, 8.197, 10.226], [5.668, 2.25, 10.214], [6.677, 1.803, 11.417], [7.04, 0.195, 11.333], [0.245, 10.005, 6.268], [4.069, 2.353, 24.382], [5.148, 0.786, 18.806], [2.114, 4.769, 15.799], [1.628, 2.352, 24.443], [9.008, 0.682, 20.252], [2.777, 4.102, 24.017], [9.277, 7.601, 22.428], [1.132, 9.332, 19.016], [0.188, 5.851, 22.918], [9.318, 9.356, 24.379], [2.766, 5.917, 20.551], [2.014, 4.192, 18.831], [5.254, 9.46, 16.866], [5.308, 7.642, 18.744], [10.431, 0.23, 15.437], [9.317, 2.356, 24.381], [6.876, 2.354, 24.436], [2.776, 0.601, 24.016], [6.557, 0.604, 22.618], [0.152, 5.817, 17.326], [8.023, 4.103, 24.01], [3.612, 4.008, 20.346], [1.627, 9.35, 24.441], [0.19, 2.353, 22.912], [9.28, 0.61, 22.425], [0.872, 2.385, 18.918], [3.984, 0.617, 20.402], [7.685, 0.858, 18.451], [5.098, 2.443, 20.811], [6.434, 4.656, 14.366], [2.776, 7.6, 24.018], [2.16, 1.824, 17.065], [1.222, 5.998, 19.217], [5.438, 5.854, 22.908], [6.552, 4.104, 22.619], [8.024, 7.602, 24.01], [5.298, 5.792, 20.585], [6.538, 2.358, 19.214], [4.029, 0.604, 22.431], [7.324, 7.384, 14.486], [6.876, 5.854, 24.434], [4.07, 9.356, 24.388], [9.047, 7.742, 20.446], [4.028, 7.608, 22.432], [3.978, 7.658, 20.251], [8.026, 0.604, 24.008], [1.305, 0.602, 22.627], [0.192, 9.351, 22.912], [10.462, 6.103, 20.711], [8.938, 7.206, 17.339], [4.232, 2.222, 14.549], [5.439, 2.353, 22.91], [5.059, 5.866, 16.696], [10.033, 4.964, 14.645], [10.076, 3.084, 17.681], [1.303, 4.104, 22.631], [1.629, 5.851, 24.449], [4.072, 5.854, 24.385], [2.456, 7.533, 18.607], [6.877, 9.354, 24.436], [5.183, 9.353, 20.747], [10.474, 2.199, 20.675], [9.274, 4.109, 22.426], [4.025, 4.107, 22.428], [9.318, 5.853, 24.39], [7.731, 2.105, 20.685], [1.305, 7.598, 22.63], [6.381, 9.629, 18.441], [5.438, 9.354, 22.913], [6.14, 5.683, 18.687], [7.909, 6.648, 19.149], [6.554, 7.604, 22.62], [9.798, 7.593, 15.617], [1.754, 7.216, 14.891], [4.746, 7.114, 14.421], [7.31, 4.015, 18.384], [7.984, 2.016, 14.59], [1.64, 0.584, 15.748], [2.729, 9.519, 20.171], [2.686, 2.121, 20.055], [6.277, 6.16, 15.214], [7.582, 5.852, 16.595], [1.774, 1.972, 14.336], [8.524, 9.432, 14.988], [10.567, 0.488, 18.748], [0.741, 5.908, 15.531], [1.824, 5.572, 12.05], [6.03, 2.475, 16.311], [10.442, 9.326, 20.794], [4.777, 3.981, 18.703], [7.911, 9.34, 20.081], [3.551, 8.206, 16.413], [3.033, 0.73, 12.433], [8.494, 3.587, 16.357], [3.769, 3.486, 16.657], [6.223, 1.694, 14.65], [10.29, 7.831, 18.754], [1.848, 9.755, 17.163]]}, "notes_on_the_results": {"known_limit": "Where our DFT code holds a lanthanide's 4f shell in the core, it uses pslibrary's PAW files with an added f projector. That projector was set by agreement with VASP, so a repeat in VASP isn't wholly independent. "}, "run_times": ["melt and quench of 2 cells with the learned potential PET-MAD, 64 runs (170 atoms): 2,180 to 5,684 s each on 4 vCPUs (AMD EPYC, Intel Xeon).", "r²SCAN relaxation in our DFT code, 128 runs (170 atoms): 143 to 1,262 s each on 16 vCPUs (AMD EPYC, Intel Xeon).", "HSE06 single point in our DFT code, 4 runs (170 atoms): 430 to 771 s each on 16 vCPUs (AMD EPYC, Intel Xeon)."]}